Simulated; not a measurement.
{"material": "amorphous Mg₅₇W₃₀Ta₁₃", "family": "amorphous metals", "design": {"base": "Mg", "second": "W", "second_percent": 30, "third": "Ta", "third_percent": 13, "fourth": null, "fourth_percent": 0}, "nominal_atomic_percent": {"Mg": 57.0, "Ta": 13.0, "W": 30.0}, "method": "One cell of this glass, which learned potentials quenched from the melt and DFT then relaxed. One cell's values scatter about the glass's. So fast a quench leaves more disorder than a real glass has, and the composition may really crystallise or unmix. VASP then calculated the cells in r²SCAN at one k-point, without spin. A cell counts as relaxed if no force is over 0.15 eV/Å. For the moduli, our DFT code relaxed the atoms of this cell further, to a tolerance of 0.01 eV/Å, in r²SCAN at one k-point, at VASP's volume and with spin treated as in VASP. No atom moved by more than 0.03 Å. Our DFT code then relaxed the atoms again under each of six strains, at ±1%. A cell gives no moduli if an atom then moves by over 0.15 Å. One k-point is coarse for a metal, so a finer mesh could move the moduli either way. The moduli are Voigt's averages, an upper bound. Neighbours are counted within the mean of their solid-angle shells, and their means are over the atoms. The mean bond length averages each kind of bond's median. The formation energy is from the elements' crystals and molecules, whose runs had their own cutoff and k-meshes, with no correction.", "check_against_measurements": {"summary": "Against measurements on amorphous metals, this method's mean error, and its root-mean-square error in a change, were: density 3% high and 9% (31 cases); Young's modulus 9% low and 17% (58 cases, and 2 with no value). Over amorphous materials of all sorts, they were 1% high and 2% for 50 bond lengths, and 1% high and 13% for 53 coordination numbers. No formation energy or thermal conductivity was compared. Magnetisations were compared almost only for alloys rich in Fe, Co and Ni. The spins start parallel, so a dilute alloy can keep a moment here and really be no ferromagnet, as Co₄₅Y₅₅ did, with 0.12 T. Moduli for which DFT relaxed the atoms under strain, as here, weren't compared with measurements. In those that were, a learned potential proposed how the atoms shift, which relaxes them less fully, and so gives stiffer values. So this record's method is probably further below measured moduli, on average, than that comparison shows.", "properties": {"density": {"bar": "missed, with an error in a change of 9%, against a bar of 5.5% and 80% for predicting no change", "least_change_taken_as_resolved": "10%"}, "Young's modulus": {"bar": "unchecked", "least_change_taken_as_resolved": "22%"}}}, "caution": "Some of these results are doubtful; see the notes after them.", "atoms_in_the_cell": {"Mg": 57, "Ta": 14, "W": 30}, "density_g_per_cm3": 7.832, "youngs_modulus_gpa": 71.797, "mean_coordination": 12.416, "mean_bond_length_angstrom": 3.019, "formation_energy_ev_per_atom": 0.314, "bulk_modulus_gpa": 71.398, "shear_modulus_gpa": 26.943, "failures": [], "structure_from_the_learned_potential": {"cubic_cell_side_angstrom": 12.657, "positions_angstrom": {"Mg": [[5.362, 3.97, 11.711], [10.445, 4.928, 10.967], [2.366, 10.332, 5.501], [4.996, 11.083, 0.668], [5.554, 1.169, 1.892], [4.693, 12.167, 9.319], [7.722, 4.977, 10.082], [0.418, 3.191, 9.15], [4.765, 1.134, 11.763], [3.85, 9.811, 10.769], [4.606, 9.541, 7.487], [8.957, 7.852, 10.663], [6.548, 0.749, 4.599], [6.472, 7.077, 8.216], [9.393, 8.28, 1.27], [12.031, 11.964, 10.24], [12.428, 1.945, 11.866], [8.918, 2.078, 3.205], [10.123, 3.641, 8.253], [10.292, 3.335, 0.787], [0.867, 8.163, 7.085], [9.218, 11.606, 5.254], [9.57, 6.444, 7.999], [3.512, 12.191, 3.379], [9.919, 0.296, 0.458], [6.883, 12.228, 7.372], [4.934, 8.459, 2.837], [1.253, 0.462, 5.803], [5.577, 10.442, 4.865], [6.946, 2.074, 9.403], [6.611, 8.607, 0.198], [4.025, 0.202, 6.398], [10.38, 10.184, 12.021], [7.628, 9.297, 6.855], [8.165, 5.682, 0.252], [12.043, 1.434, 2.097], [12.324, 9.232, 4.52], [10.375, 8.662, 6.431], [12.332, 6.092, 8.95], [9.398, 11.165, 8.736], [1.825, 10.324, 8.815], [11.241, 0.958, 7.813], [12.137, 11.04, 6.902], [8.168, 9.146, 3.901], [8.571, 1.9, 6.436], [1.733, 0.7, 8.584], [9.739, 1.492, 10.384], [7.774, 11.526, 2.092], [2.151, 12.368, 11.293], [7.435, 12.051, 11.467], [12.573, 3.254, 6.17], [2.221, 1.003, 1.178], [7.697, 2.26, 12.507], [11.308, 0.946, 4.715], [6.734, 9.764, 9.757], [11.623, 9.059, 9.294], [4.98, 6.938, 10.678]], "Ta": [[7.341, 4.516, 7.174], [11.773, 4.169, 3.507], [3.696, 3.666, 1.769], [1.601, 2.316, 3.731], [10.436, 7.12, 3.71], [2.697, 4.933, 9.5], [4.375, 2.744, 4.428], [11.362, 5.961, 1.199], [1.018, 4.225, 1.475], [6.543, 3.922, 2.128], [3.082, 7.356, 5.048], [1.909, 7.528, 10.387], [0.627, 11.613, 3.119], [2.446, 3.04, 11.523]], "W": [[8.402, 6.624, 5.418], [11.922, 6.097, 5.672], [10.784, 10.999, 2.519], [5.289, 6.16, 1.013], [2.12, 4.735, 4.423], [4.818, 5.511, 3.695], [0.534, 5.035, 11.515], [4.007, 2.28, 9.086], [6.916, 4.062, 4.72], [2.909, 6.426, 2.279], [11.789, 7.505, 11.651], [9.144, 4.96, 2.907], [3.044, 5.526, 12.279], [7.236, 6.618, 2.911], [1.085, 7.202, 0.598], [4.538, 5.096, 6.397], [12.514, 11.696, 0.585], [5.849, 7.236, 5.425], [9.827, 4.465, 5.439], [3.528, 8.204, 0.269], [12.177, 9.038, 1.68], [1.636, 5.441, 6.984], [3.445, 6.977, 7.93], [5.213, 4.546, 8.815], [0.764, 9.642, 11.63], [2.219, 10.484, 0.884], [0.472, 6.691, 3.298], [5.616, 2.41, 6.925], [1.985, 8.976, 2.892], [2.787, 3.05, 6.854]]}}, "structure_relaxed_by_dft": {"cubic_cell_side_angstrom": 12.6, "positions_angstrom": {"Mg": [[5.297, 3.833, 11.712], [10.354, 4.991, 10.88], [2.368, 10.293, 5.475], [4.682, 10.857, 1.081], [5.501, 1.057, 1.873], [4.714, 12.174, 9.244], [7.629, 4.831, 10.127], [0.537, 3.188, 9.092], [4.613, 1.013, 11.782], [4.095, 9.853, 10.861], [4.746, 9.55, 7.492], [8.759, 7.648, 10.824], [6.492, 0.852, 4.626], [6.415, 7.033, 8.24], [9.296, 8.251, 1.304], [11.786, 12.022, 10.073], [12.319, 1.917, 11.701], [8.859, 1.801, 3.069], [10.359, 3.862, 8.118], [10.239, 3.291, 0.688], [0.769, 8.156, 6.946], [9.115, 11.633, 5.167], [9.514, 6.584, 8.107], [3.474, 12.306, 3.522], [9.83, 0.281, 0.364], [6.763, 12.125, 7.234], [5.101, 8.348, 2.886], [1.307, 0.475, 5.577], [5.555, 10.391, 4.781], [6.724, 1.957, 9.48], [6.594, 8.644, 0.245], [4.015, 0.15, 6.402], [10.079, 10.171, 11.913], [7.746, 9.209, 6.886], [8.158, 5.521, 0.359], [12.004, 1.402, 1.985], [12.328, 9.247, 4.357], [10.416, 8.558, 6.232], [12.43, 6.275, 8.997], [9.236, 11.547, 8.63], [1.949, 10.127, 8.719], [11.201, 1.103, 7.681], [12.047, 11.052, 6.838], [8.251, 9.075, 3.958], [8.493, 1.883, 6.57], [1.65, 0.626, 8.343], [9.602, 1.72, 10.266], [7.702, 11.369, 2.11], [2.021, 12.344, 11.033], [7.198, 11.934, 11.587], [0.102, 3.201, 6.073], [2.194, 0.782, 1.078], [7.598, 2.202, 12.525], [11.265, 0.966, 4.626], [6.92, 9.75, 9.69], [11.088, 9.094, 9.153], [5.1, 6.86, 10.724]], "Ta": [[7.414, 4.525, 7.229], [11.777, 4.098, 3.462], [3.691, 3.607, 1.78], [1.66, 2.333, 3.52], [10.478, 7.008, 3.632], [2.66, 5.0, 9.522], [4.338, 2.751, 4.387], [11.25, 5.905, 1.185], [1.052, 4.344, 1.478], [6.49, 3.741, 2.234], [3.137, 7.414, 5.026], [2.055, 7.639, 10.612], [0.669, 11.505, 2.925], [2.353, 3.043, 11.554]], "W": [[8.44, 6.458, 5.468], [11.935, 6.01, 5.646], [10.725, 10.997, 2.484], [5.383, 6.02, 1.099], [2.208, 4.74, 4.4], [4.891, 5.484, 3.736], [0.462, 5.027, 11.493], [3.779, 2.296, 9.273], [6.905, 4.064, 4.805], [2.957, 6.433, 2.3], [11.606, 7.548, 11.687], [9.11, 4.707, 2.962], [3.079, 5.506, 12.255], [7.356, 6.518, 3.035], [1.092, 7.247, 0.55], [4.559, 5.151, 6.447], [12.423, 11.626, 0.47], [5.943, 7.222, 5.445], [9.91, 4.339, 5.407], [3.75, 8.083, 0.377], [12.026, 9.009, 1.535], [1.662, 5.435, 6.945], [3.353, 7.084, 7.804], [5.15, 4.471, 8.836], [0.378, 9.654, 11.202], [1.954, 10.094, 0.483], [0.52, 6.725, 3.239], [5.446, 2.486, 6.967], [2.159, 9.013, 2.799], [2.918, 3.023, 6.877]]}}, "notes_on_the_results": {"known_limit": "A later test found that the cells of amorphous Mg₅₇W₃₀Ta₁₃ have partly unmixed. On average, Mg is 86% of the atoms in a cell's richer half and 32% in the other, where a random mix would give about 66% and 48%. The means over the cells may therefore depend on their size, and needn't be a uniform film's."}, "run_times": ["tight r²SCAN relaxation in our DFT code, 6 runs (96 to 104 atoms): 26 to 68 s each on 16 vCPUs (AMD EPYC, Intel Xeon).", "r²SCAN relaxations in our DFT code at a strain of each sign, 26 runs (96 to 104 atoms): 46 to 271 s each on 16 vCPUs (AMD EPYC, Intel Xeon)."]}